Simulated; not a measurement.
{"formula": "Sc4CS", "space_group": "C2/m", "property": "electric field gradients and quadrupole couplings", "method": {"name": "r²SCAN", "program": "dft", "known_error": "In our tests on 74 crystals, none a known magnet or with a U, 83 quadrupole couplings lay typically 10% from the measured ones, but small ones can be far off, and in four salts with nearly degenerate d orbitals Fe's Mössbauer splittings were mostly 1.6 to 3 times too large."}, "notes": ["The gradients are for atoms at rest. Vzz is the tensor's principal value of largest size. A coupling is the size of eQVzz/h, for the isotope's tabulated quadrupole moment Q (Stone, IAEA, INDC(NDS)-0833, 2021). A site's number counts its element's sites in the structure's order.", "The gradients are those of the magnetic state, whose order, uneven filling of the orbitals or slight distortion can give a site a gradient or an asymmetry that the structure's symmetry forbids. Where it makes a site's atoms differ, the largest is given. An NQR line leaves out the hyperfine field of that order, which would split it."], "caution": "Some of these results are doubtful; see the notes after them.", "values": {"sites": {"Sc1": {"Vzz_1e21_V_per_m2": -2.15, "asymmetry": 0.03, "Vzz_axis": "towards a neighbouring C", "isotope": "45Sc", "quadrupole_coupling_size_MHz": 11.4, "highest_NQR_line_MHz": 2.45}, "Sc2": {"Vzz_1e21_V_per_m2": 2.18, "asymmetry": 0.16, "Vzz_axis": "towards a neighbouring S", "isotope": "45Sc", "quadrupole_coupling_size_MHz": 11.6, "highest_NQR_line_MHz": 2.48}, "C": {"Vzz_1e21_V_per_m2": 0.24, "asymmetry": 0.34}, "S": {"Vzz_1e21_V_per_m2": -0.92, "asymmetry": 0.56, "isotope": "33S", "quadrupole_coupling_size_MHz": 1.55, "highest_NQR_line_MHz": 0.816}}}, "structure": {"cell": {"a": 12.629, "b": 3.44, "c": 6.09, "beta": 117.47}, "sites": [["Sc", "4i", 0.1216, 0, 0.8169], ["Sc", "4i", 0.3846, 0, 0.7482], ["C", "2a", 0, 0, 0], ["S", "2d", 0, 0.5, 0.5]], "relaxed_in": "r²SCAN", "starting_structure": "a calculated one from the Alexandria database"}, "ground_state": {"method": "r²SCAN", "program": "dft", "energy_above_hull_meV_per_atom": 65, "magnetic_order": "antiferromagnetic"}, "notes_on_the_results": {"notes": ["At C and S, a coarser mesh of k-points may change the gradient by up to a quarter, or by 0.04 × 10²¹ V/m² where it is small.", "The remaining notes are on the crystal's structure and ground state.", "Another structure of this formula, one from Alexandria in space group Imma, lies 14 meV per atom below the crystal.", "Only some starts reach its moments, and DFT often gives such a metal moments that the real one lacks, so this one's may not be real."]}, "run_times": {"this_property": ["r²SCAN single point with electric field gradients, 2 runs (6 atoms, spin-polarised): 89 s (1,728 k-points) and 3.9 min (3,645 k-points) on 16 vCPUs (Intel Xeon)."]}}